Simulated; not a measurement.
{"formula": "AgCu2SbS4", "space_group": "I-42m", "property": "point defect", "of": {"defect": "Cu vacancy"}, "method": {"name": "r²SCAN supercell at one k-point, searched from several starting structures in PBEsol, corrected for its size, and set against HSE06's band edges", "program": "VASP 6.6.1, with our DFT code for the band edges and the permittivity, and pydefect 0.10.1 for the correction", "known_error": "This sort of defect wasn't checked systematically, but donors' levels deeper than 0.1 eV were 0.4 eV from measured ones on average, and anion vacancies' 0.6 eV; formation energies were 0.5 eV off for Schottky and Frenkel pairs, nearly all in halides, and a like calculation of neutral oxygen vacancies was 0.8 eV off; those tests had no host whose gap r²SCAN closes."}, "notes": ["The values leave out spin–orbit coupling.", "The remaining notes are on the crystal's structure and ground state.", "r²SCAN puts Cu's and Ag's filled d levels too high, so such a compound's gap is typically 0.6 to 1.1 eV too narrow, and can close."], "caution": "Some of these results are doubtful; see the notes after them.", "structure": {"cell": {"a": 5.579, "c": 10.71}, "sites": [["Ag", "2a", 0, 0, 0], ["Cu", "4d", 0, 0.5, 0.25], ["Sb", "2b", 0, 0, 0.5], ["S", "8i", 0.2402, 0.2402, 0.3603]], "relaxed_in": "r²SCAN", "starting_structure": "a calculated one from the Alexandria database"}, "values": {"host_band_gap_eV": 0.71, "stable_charges": [0, -1], "transition_levels": [{"charges": "0/-1", "above_valence_band_eV": 0.02, "below_conduction_band_eV": 0.69, "kind": "shallow acceptor"}], "formation_energy_with_fermi_level_at_valence_band_top_eV": {"0": 0.67, "-1": 0.69}, "formation_energy_with_fermi_level_in_mid_gap_eV": 0.33, "growth_for_these_energies": {"favours_the_defect": "most", "chemical_potentials_from_elements_at_0_K_eV": {"Cu": -0.57}, "in_equilibrium_with": ["the phases into which the crystal would decompose, in its place", "solid AgS₂ (structure by analogy)", "solid Ag₃SbS₃ from the Materials Project", "solid Cu₉Sb₄S₁₂ (structure by analogy)", "solid CuS from our own calculations"]}}, "ground_state": {"method": "r²SCAN", "program": "our DFT code", "energy_above_hull_meV_per_atom": 18, "magnetic_order": "none"}, "notes_on_the_results": {"notes": ["Charges from +1 to −1 were calculated, in a supercell of 48 atoms whose images lie 10.3 Å apart. There, at one mean-value k-point, away from Γ, VASP relaxed six defect structures with PBEsol, and then, with r²SCAN, the best at each charge that the defect held. A relaxation stops, often at its first step in the second functional, once it is predicted to gain under 4 meV more in the first or 8 meV in the second, and that gain is counted. One that runs out of steps may have up to 50 meV left. The size correction (after Kumagai and Oba) uses a static permittivity of 14.9 to 19.5 by axis, from our DFT code's perturbation theory with r²SCAN. That functional gives this crystal next to no gap, so the permittivity is a rough one, from a coarse k-mesh that avoids the points of high symmetry.", "Aligned by the mean electrostatic potential, HSE06's valence-band top lies 0.56 eV below r²SCAN's, and its conduction-band bottom 0.14 eV above r²SCAN's, whose gap is 0.00 eV with the supercell's settings. Since its bands meet or nearly do, r²SCAN's edges needn't be the same states as HSE06's, so whatever rests on them is rough. Unless it is said below, a deep level stays put while those edges move, so its depth changes by that edge's shift.", "The level (0/−1) is shallow: no deeper state of its hole was found by a search that began in PBEsol, and a hydrogen-like model with a calculated band mass of 0.33 free-electron masses binds it by roughly 0.017 eV.", "At a charge of −1, its 4 nearest S (at first 2.30 Å away) move about 0.05 Å inwards.", "These energies put the crystal 18 meV per atom above its competing phases of other formulas, which is within the functional's error, so it is taken as level with them, which narrows the chemical potentials' range or fixes them.", "With the Fermi level less than 0.02 eV below the conduction-band bottom its energy is below zero, so it would form until it had pushed the Fermi level back.", "With so narrow a gap in r²SCAN the bands are far from parabolic, so the band mass is rough, and so is a shallow level's depth."]}, "run_times": {"this_property": ["Our DFT code, r²SCAN single point (8 atoms, 75 k-points): 9 s on 4 vCPUs (AMD EPYC).", "Our DFT code, HSE06 single point with band energies, 2 runs (8 atoms, 5×5×5 k-mesh): 37 s (bands at 2 k-points) and 1.8 min (bands at 3 k-points) on 16 vCPUs (AMD EPYC).", "Our DFT code, HSE06 single point (8 atoms, 5×5×5 k-mesh): 39 s on 16 vCPUs (AMD EPYC).", "Our DFT code, r²SCAN single point with band energies (8 atoms, 147 k-points, bands at 4 k-points): 6 s on 4 vCPUs (AMD EPYC 9R45).", "Our DFT code, r²SCAN DFPT permittivity and Born charges with their ground state (8 atoms, 75 k-points): 9.4 min on 4 vCPUs (Intel Xeon 6975P-C).", "Our DFT code, r²SCAN DFPT Γ-point phonons with their ground state (8 atoms, 75 k-points): 47 min on 4 vCPUs (Intel Xeon Platinum 8259CL).", "pydefect, finite-size charge corrections, 5 runs: 2 to 3 s each on 4 vCPUs (AMD EPYC), summing to 13 s.", "Its runs, timed or not, include those on the perfect crystal, and any on an element, but not those behind its hull of competing phases."]}}